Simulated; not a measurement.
{"formula": "FePa(PO4)2", "space_group": "P-1", "property": "orbital make-up of the electronic states", "method": {"name": "r²SCAN+U (U = 2.5 eV on Fe), with Löwdin's projections of the states", "program": "our DFT code", "known_error": "In our tests on eleven compounds of Cr to Ni, VASP's U, which acts on other orbitals than our DFT code's, gave the d states 1 to 9 points more of the valence edge, in one made the lowest empty state another band's, and moved the d states' centre up by up to 0.4 eV and the anion's p down by up to 0.6 in the five where those were compared, while another choice of orbitals often changes a share by 10 to 60% of itself."}, "notes": ["Our DFT code projects the states on free atoms' orbitals, made orthogonal by Löwdin's method, and our own script averages over energy, so counts and shares are approximate.", "A shell's centre is the mean energy of the middle 80% of its filled states, over all its element's atoms, and its marks are the means around their 10% and 90% points. Its count includes its share of the bonds, so a formally empty shell has one too.", "What a shell has below the lowest energy that is counted, as in the 2s bands of N, O and F, is left out, so its count can be short.", "Energies are from the valence-band top, and states are counted down to −12 eV. A shell may have gaps between its marks, so its centre is a mean and needn't be a level. Weight in a distant band can pull a mark far out, and the centre too.", "The U lowers the filled states of the shell that it acts on and raises the empty ones, so these figures depend on its size.", "In reality the 5f states of Pa are much changed by spin–orbit coupling and by correlation, which are left out, so their figures are only a rough guide.", "The shares of the highest filled and the lowest empty state are means over any states that are degenerate with them. Those within 0.3 eV can differ, since a flatter band nearby can outweigh that state.", "The rest of the states lies in shells that aren't named, such as most elements' outer s, or in no orbital, as between the atoms. Most metals' empty p shells aren't projected on, so their neighbours' counts and shares take in part of that weight.", "The d shell of Pa is wide enough to take in part of the neighbours' states, so its weight in the filled states can be too high.", "The remaining notes are on the crystal's structure and ground state.", "Few compounds of Pa have been made, so a missing competing phase is likelier than usual.", "A partly filled 5f shell has several states in r²SCAN, and a calculation can end in one that is up to 0.1 eV per atom above the lowest, with another gap and another ranking of the magnetic orders. An order of the 5f electrons can distort a crystal far more here than it really does: in our tests it strained a cubic one by 3.5%.", "r²SCAN puts the filled 5f levels of protactinium too high and the empty ones too low, so the real gap may be much wider than r²SCAN's, as it was by 1.5 to 2 eV in our tests of three dioxides.", "r²SCAN+U can choose the wrong magnetic order, or give one to a crystal that really has none."], "caution": "The crystal's structure or ground state is in some doubt; see the notes after the results.", "values": {"filled_shells": {"Fe 3d": {"electrons_per_atom": 6.1, "centre_eV": -4.22, "lower_mark_eV": -7.4, "upper_mark_eV": -1.2}, "Pa 6d": {"electrons_per_atom": 1.3, "centre_eV": -6.27, "lower_mark_eV": -9.4, "upper_mark_eV": -3.7}, "Pa 5f": {"electrons_per_atom": 1.7, "centre_eV": -1.71, "lower_mark_eV": -6.4, "upper_mark_eV": 0.0}, "P 3p": {"electrons_per_atom": 1.0, "centre_eV": -7.7, "lower_mark_eV": -8.9, "upper_mark_eV": -5.2}, "O 2p": {"electrons_per_atom": 5.0, "centre_eV": -5.44, "lower_mark_eV": -8.9, "upper_mark_eV": -3.2}}, "shares_within_0.3_eV_of_the_valence_band_top_percent": {"Pa 5f": 95, "O 2p": 3, "Fe 3d": 1, "the rest": 1}, "shares_within_0.3_eV_of_the_conduction_band_bottom_percent": {"Pa 5f": 95, "O 2p": 2, "Fe 3d": 2, "the rest": 1}, "shares_of_the_highest_filled_state_percent": {"Pa 5f": 93, "O 2p": 3, "Fe 3d": 3, "the rest": 1}, "shares_of_the_lowest_empty_state_percent": {"Pa 5f": 96, "O 2p": 3, "the rest": 1}}, "structure": {"cell": {"a": 5.122, "b": 5.126, "c": 6.69, "alpha": 89.03, "beta": 89.16, "gamma": 60.39}, "sites": [["Fe", "1a", 0, 0, 0], ["Pa", "1b", 0, 0, 0.5], ["P", "2i", 0.3343, 0.3354, 0.2893], ["O", "2i", 0.1581, 0.1847, 0.2186], ["O", "2i", 0.1854, 0.6642, 0.2192], ["O", "2i", 0.3322, 0.3304, 0.518], ["O", "2i", 0.3378, 0.8366, 0.7818]], "relaxed_in": "r²SCAN+U (U = 2.5 eV on Fe)", "starting_structure": "a calculated one from the Alexandria database"}, "ground_state": {"method": "r²SCAN+U", "program": "our DFT code", "energy_above_hull_meV_per_atom": 72, "magnetic_order": "antiferromagnetic", "kind_of_order_is_decided_in_this_method": false}, "notes_on_the_results": {"notes": ["The remaining notes are on the crystal's structure and ground state.", "The crystal's relaxation began in space group P-3m1 with 12 atoms in the primitive cell, and didn't keep that symmetry.", "The lowest calculated mixture of competing phases rests on the fitted energy of Fe, with which that metal's compounds are usually off by 0.1 eV for each of its atoms, and seldom by over 0.3. Alloys and other metal-rich compounds of Fe are left out in r²SCAN+U, and one of them might lower the mixture.", "The ground state's moments on protactinium are the spins alone, without the orbital moments that spin–orbit coupling brings. The real moments on protactinium, and their order, may be quite different, or they may vanish.", "The magnetic order is undecided, since the lowest states are too close to rank with confidence.", "The electrons with a U may settle in several states, and this is the lowest that a search found in this cell."]}, "run_times": {"this_property": ["Our DFT code, r²SCAN+U single point with density of states (24 atoms, 120 k-points, 693-point k-mesh for the density of states, spin-polarised): 6.5 min on 16 vCPUs (AMD EPYC)."]}}